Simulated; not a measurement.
{"formula": "TaRu2P", "space_group": "Cmcm", "property": "Mössbauer parameters", "of": {"nucleus": "99Ru"}, "method": {"name": "r²SCAN", "program": "dft", "known_error": "In our tests its isomer shifts missed 11 measured ones by 0.06 mm/s on average, of a range of 1.9."}, "notes": ["The parameters are for atoms at rest. Velocities are for the γ ray of 89.4 keV. The coupling is eQVzz, for the excited level's tabulated quadrupole moment Q of +231 mb (Stone, IAEA, INDC(NDS)-0833, 2021).", "The isomer shift is against Ru metal, from the density at the nucleus by a straight line that is fitted to the measured shifts of 11 sites. Four of those are complex ions, which we calculated in salts of our own choice. We haven't compared this nucleus's calculated couplings with measured ones.", "Spin–orbit coupling is left out, which can move the gradients at and beside Ta. In our tests it moved some heavy elements' by next to nothing, and Bi's in Bi₂Se₃ by over half."], "caution": "The crystal's structure or ground state is in some doubt; see the notes after the results.", "structure": {"cell": {"a": 3.706, "b": 9.095, "c": 6.683}, "sites": [["Ta", "4c", 0, 0.0561, 0.25], ["Ru", "8f", 0, 0.3599, 0.0433], ["P", "4c", 0, 0.7749, 0.25]], "relaxed_in": "r²SCAN", "starting_structure": "a calculated one from the Alexandria database"}, "values": {"sites": {"Ru": {"isomer_shift_mm_per_s": -0.21, "quadrupole_coupling_mm_per_s": -0.29, "Vzz_1e21_V_per_m2": -3.8, "asymmetry": 0.26, "Vzz_axis": "at 13° to its shortest bond (to P)"}}}, "ground_state": {"method": "r²SCAN", "program": "dft", "energy_above_hull_meV_per_atom": 54, "magnetic_order": "none"}, "notes_on_the_results": {"notes": ["By Löwdin's projections, Ru's d orbitals hold 7.39 electrons, and dxy + dx²−y² − (dxz + dyz)/2 − dz² is 0.00, with z along the axis of Vzz. These counts move charge from anions to cations, so they compare only between sites with like neighbours, and to about 0.03 electron. A positive imbalance makes Vzz more positive, but uneven p orbitals, which aren't counted, often outweigh it.", "The remaining notes are on the crystal's structure and ground state.", "The crystal lies 54 meV per atom above another structure of this formula, one built by analogy with a form of TaNi₂P, in space group Pnma."]}, "run_times": {"this_property": ["r²SCAN single point with electric field gradients, 2 runs (8 atoms): 13 s (1,728 k-points) and 18 s (3,456 k-points) on 16 vCPUs.", "r²SCAN single point (8 atoms, 800 k-points): 27 s on 4 vCPUs (AMD EPYC).", "Together these used 10 vCPU-minutes."]}}